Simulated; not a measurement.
{"formula": "SrLa2HfO6", "space_group": "R3", "property": "effective masses", "method": {"name": "r²SCAN without spin–orbit coupling or phonons, as the bare bands' conductivity masses, averaged over each edge's carriers at 300 K", "program": "The DFT code and BoltzTraP2 26.3.1", "known_error": "We have no test on bands as narrow as its holes', whose masses depend strongly on the functional, and whose real carriers often hop as small polarons, while in our tests the electrons' masses of 12 semiconductors were 8% off HSE06's."}, "notes": ["A carrier's mass is the harmonic mean over directions.", "The distance to the next band is the least at one k-point, among the states within 0.1 eV of the edge.", "Coordinates of k are in the reciprocal axes of the conventional cell.", "The remaining notes are on the crystal's structure and ground state.", "The gap in r²SCAN is typically 20 to 30% too narrow, by our tests."], "structure": {"cell": {"a": 6.019, "c": 15.192}, "sites": [["Sr", "3a", 0, 0, 0], ["La", "3a", 0, 0, 0.228], ["La", "3a", 0, 0, 0.7294], ["Hf", "3a", 0, 0, 0.5098], ["O", "9b", 0.0538, 0.3409, 0.1129], ["O", "9b", 0.0648, 0.6626, 0.2699]], "relaxed_in": "r²SCAN", "starting_structure": "a calculated one from the Alexandria database"}, "values": {"electron_mass_mₑ": 0.7, "electron_masses_by_direction_mₑ": {"in the ab plane": 0.88, "along c": 0.49}, "electron_density_of_states_mass_mₑ": 0.68, "effective_density_of_conduction_states_at_300_K_per_cm3": 1.4e+19, "conduction_bottom_at": "Γ", "distance_to_the_next_conduction_band_eV": 0.5, "hole_mass_mₑ": 3.1, "hole_masses_by_direction_mₑ": {"in the ab plane": 2.4, "along c": 6.8}, "hole_density_of_states_mass_mₑ": 9.0, "effective_density_of_valence_states_at_300_K_per_cm3": 6.8e+20, "valence_top_at": "near k = (0.53, −0.45, 0.56)", "distance_to_the_next_valence_band_eV": 0.05}, "ground_state": {"method": "r²SCAN", "program": "dft", "energy_above_hull_meV_per_atom": 75, "magnetic_order": "none"}, "run_times": {"this_property": ["r²SCAN single point with band energies, 2 runs (10 atoms, 4×4×4 k-mesh): 10 s (bands at 1 k-point) and 29 s (bands at 60 k-points) on 4 vCPUs (AMD EPYC).", "r²SCAN single point with band energies, 4 runs (10 atoms, 4×4×4 k-mesh): from 14 s (bands at 320 k-points) to 22 s (bands at 294 k-points) on 16 vCPUs (AMD EPYC), summing to 74 s.", "BoltzTraP2, band interpolation and Boltzmann transport (10 atoms, 6 bands, 583 irreducible k-points): 9 s on 4 vCPUs (AMD EPYC).", "Together these used 23 vCPU-minutes."]}}